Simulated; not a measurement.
{"material": "amorphous Hf₇₀La₂₃Al₇ oxynitride with 43% N", "nominal_atomic_percent": {"Al": 2.77, "Hf": 27.75, "La": 9.12, "N": 25.95, "O": 34.4}, "how_its_cells_were_made": "The learned potential PET-MAD-S 1.6 cooled 6 melts of about 100 atoms (starting temperature 4400 to 4500 K) at 97 to 99 K/ps, with its pressure corrected to DFT's, to 45% of their starting temperature, and then to 300 K in a few ps. VASP, in r²SCAN+rVV10 without spin, then relaxed each glass's atoms and volume at 0 K. Springs kept the hot anions from pairing. So fast a quench leaves more disorder than a real glass has, and the composition may really crystallise or unmix.", "cell": "Number 1 of 6. One cell's values scatter about the glass's.", "atoms_in_the_cell": {"Al": 3, "Hf": 28, "La": 9, "N": 26, "O": 35}, "structure": {"method": "A learned potential's quench, last relaxed in r²SCAN+rVV10 by our DFT code.", "cubic_cell_side_angstrom": 11.255, "positions_angstrom": {"Al": [[9.47, 9.55, 4.03], [9.52, 5.2, 4.97], [4.17, 1.62, 2.52]], "Hf": [[9.32, 1.3, 11.2], [6.95, 5.03, 6.92], [9.79, 7.66, 7.04], [0.59, 0.41, 2.97], [7.14, 0.07, 3.02], [5.9, 9.64, 0.58], [3.86, 7.04, 2.36], [6.76, 3.81, 3.22], [0.3, 7.87, 4.01], [1.4, 5.18, 3.2], [9.18, 10.06, 8.86], [9.88, 3.23, 2.6], [4.4, 4.48, 1.03], [4.1, 6.63, 9.72], [1.53, 5.59, 6.77], [0.6, 2.79, 5.72], [0.05, 3.6, 11.09], [9.75, 9.6, 0.83], [7.2, 7.56, 9.61], [5.61, 1.62, 0.11], [5.11, 1.48, 5.73], [3.47, 8.11, 5.66], [2.1, 1.27, 0.51], [10.19, 4.2, 8.19], [6.96, 1.74, 8.3], [0.89, 10.22, 6.3], [3.99, 4.42, 4.87], [4.05, 10.14, 3.38]], "La": [[6.66, 9.76, 6.32], [0.61, 0.85, 8.83], [1.78, 8.62, 0.22], [9.07, 1.35, 5.6], [3.98, 10.16, 8.88], [3.29, 3.41, 8.78], [7.26, 4.33, 10.4], [7.02, 7.08, 3.77], [9.83, 6.35, 1.17]], "N": [[11.06, 6.0, 4.36], [0.14, 4.47, 1.75], [6.24, 3.42, 1.22], [8.44, 6.11, 6.18], [6.22, 6.07, 8.57], [3.48, 6.48, 0.42], [8.16, 8.44, 8.04], [3.48, 4.97, 2.9], [2.6, 0.63, 2.73], [1.84, 4.25, 5.03], [1.67, 2.62, 10.34], [1.8, 7.27, 2.8], [10.89, 2.03, 3.9], [0.18, 0.89, 6.44], [8.64, 4.78, 3.32], [5.41, 0.34, 1.78], [10.72, 9.53, 7.68], [8.01, 3.6, 8.15], [5.44, 11.15, 4.48], [0.87, 3.67, 7.61], [9.73, 8.41, 2.6], [6.04, 4.94, 4.93], [3.79, 2.43, 0.88], [8.2, 10.64, 4.63], [4.73, 8.18, 4.07], [10.22, 10.98, 10.37]], "O": [[8.03, 6.39, 10.97], [2.79, 5.65, 8.39], [10.94, 6.07, 7.56], [2.85, 8.22, 9.5], [3.9, 2.94, 6.42], [4.09, 9.09, 1.51], [2.36, 11.0, 10.56], [4.86, 2.61, 3.85], [6.93, 9.38, 2.28], [6.83, 2.26, 6.21], [10.74, 8.1, 11.21], [9.65, 8.32, 5.23], [5.83, 6.02, 2.18], [7.87, 2.08, 3.4], [11.19, 10.18, 4.28], [0.08, 1.69, 1.16], [2.65, 9.87, 4.85], [1.3, 7.91, 5.95], [3.42, 6.12, 5.89], [10.0, 3.73, 5.95], [4.7, 4.66, 10.3], [5.32, 2.27, 9.35], [4.69, 8.75, 7.05], [5.44, 8.26, 10.31], [9.25, 3.26, 0.68], [7.95, 9.28, 10.83], [0.35, 10.3, 1.51], [5.59, 11.02, 10.43], [7.55, 1.64, 10.35], [8.74, 0.18, 1.55], [10.24, 2.47, 9.61], [10.47, 5.06, 10.04], [2.27, 10.83, 7.56], [8.24, 0.21, 7.77], [5.51, 0.34, 7.37]]}}, "density": {"method": "The volume that VASP's r²SCAN+rVV10 gave after the learned potential's quench.", "known_error": "It was 4% from the measured density (root mean square) in 45 oxide glasses and dense films.", "g_per_cm3": 8.45}, "thermal_conductivity": {"method": "Calculated by the harmonic theory of Allen and Feldman, in r²SCAN+rVV10 without spin, by our plane-wave PAW DFT code. That relaxed the cell's atoms again at its volume, to 0.003 eV/Å, and found its force constants by perturbation theory, at 500 eV and Γ. They were interpolated to 4×4×4 wavevectors, with the long-ranged forces of the Born charges. A mode's diffusivity sums its couplings to the others by the heat flux, and we gave that sum's delta function a Gaussian's standard deviation of 1 meV, which is four spacings of the lower half of the modes. The modes have Bose–Einstein statistics, and the structure is frozen at every temperature. Anharmonicity, the long free paths of sound waves, any electrons' heat and a film's interfaces are left out.", "known_error": "It usually reads low, and it failed its check on films. For about 55 bulk oxide glasses at room temperature, it gave a median 0.8 of the measured value, and 0.65 to 1.1 for eight in ten. About a quarter of those were measured as diffusivities, which we multiplied by our own heat capacities. For 19 oxide and nitride films the median was 0.8 too, but that range was 0.5 to 1.6, and it predicted the changes between one laboratory's films no better than assuming none. In–Zn and In–Ga–Zn oxides read 0.45 to 0.75, and no oxide of Hf or Zr could be checked. Other temperatures are nearly unchecked, and the cold values can be much lower still, as Si₃N₄'s was at 100 K.", "at_300_k_w_per_m_k": 0.741, "along_x_y_and_z_at_300_k_w_per_m_k": [0.684, 0.781, 0.757], "by_temperature_w_per_m_k": {"100 K": 0.388, "150 K": 0.518, "200 K": 0.617, "250 K": 0.689, "300 K": 0.741, "400 K": 0.806, "500 K": 0.842, "600 K": 0.864}}, "dielectric_response": {"method": "Perturbation theory in r²SCAN+rVV10 by our DFT code, on a shifted 2×2×2 mesh, with the ions' part from the harmonic modes at Γ. One soft mode can dominate that part in a cell.", "known_error": "These weren't themselves checked against measurements. In 356 oxide cells both constants were a median 2% above those of a method in VASP, whose static constant erred by about 25% against measured oxides. That one was 1.6 to 1.8 times too high for five of nine films with much La or Zr, and only 0.4 to 0.6 of the four highest measured constants, those of Nb₂O₅, SrTa₂O₆, LaLuO₃ and a bismuth borate.", "electronic_dielectric_constant": 5.38, "static_dielectric_constant": 23.3, "mean_born_charges_e": {"Al": 2.8, "Hf": 4.66, "La": 4.21, "N": -3.22, "O": -2.66}}, "run_times": ["r²SCAN+rVV10 relaxation, perturbation theory with a field and Allen–Feldman sums in our DFT code (101 atoms): 971 s on 16 vCPUs (AMD EPYC)."]}